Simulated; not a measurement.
{"formula": "NaSbO2", "space_group": "C2/c", "property": "phonon spectrum", "method": {"name": "harmonic phonons by finite displacements in r²SCAN", "program": "The DFT code for the forces and phonopy 4.13 for the interpolation, with our own scripts for the force constants and sums", "known_error": "In our tests of r²SCAN on insulators without moments, the highest optical frequency at Γ, without any longitudinal shift, was typically 1.3% from the measured one (91 crystals) and the entropy at 298 K 1.2% (62), with nine in ten within about 6 and 4%, but one soft polar mode was 30% too low."}, "notes": ["The force constants are from frozen waves at 6 distinct wavevectors, on a superlattice that is at least 10 Å across. One further wave was calculated apart, and the interpolation doesn't use it.", "The LO–TO splitting is from Born charges and ε∞ found by perturbation theory with r²SCAN.", "The optical frequencies at Γ are without the shift of the longitudinal modes.", "The sums over the modes are given whether or not the crystal survives to each temperature, and leave out anharmonicity and thermal expansion.", "An instability between the calculated wavevectors could be missed, as could a weak one to a uniform strain.", "The Debye temperature is that of a Debye spectrum with the same mean frequency, and can lie far from the usual one, which rests on the sound waves.", "A negative frequency is an imaginary one.", "Wavevectors q are in the reciprocal axes of the conventional cell. After ≡ comes the shortest equivalent one.", "The values leave out spin–orbit coupling.", "The remaining notes are on the crystal's structure and ground state.", "The gap in r²SCAN is typically 20 to 30% too narrow, by our tests."], "caution": "Some of these results are doubtful; see the notes after them.", "values": {"has_imaginary_modes": false, "highest_frequency_cm-1": 661, "optical_frequencies_at_gamma_cm-1": [59, 67, 98, 105, 119, 127, 187, 194, 207, 237, 238, 255, 307, 310, 420, 434, 445, 529, 576, 595, 605], "highest_longitudinal_frequency_at_gamma_cm-1": 661, "frequencies_at_zone_boundary_cm-1": {"q = (1/2, 1/2, 1/2)": [22, 53, 80, 82, 89, 102, 116, 119, 152, 159, 200, 210, 235, 255, 286, 288, 394, 411, 455, 456, 566, 587, 611, 649], "q = (1, 0, 0) ≡ (0, 1, 0)": [26, 60, 70, 77, 92, 111, 112, 126, 129, 155, 188, 211, 230, 247, 259, 318, 326, 436, 442, 444, 545, 588, 624, 661], "q = (1, 0, 1/2)": [37, 37, 75, 75, 107, 107, 144, 144, 153, 153, 185, 185, 237, 237, 306, 306, 388, 388, 456, 456, 594, 594, 622, 622], "q = (1/2, 1/2, 0)": [46, 49, 54, 76, 86, 103, 133, 135, 145, 160, 177, 214, 227, 245, 257, 310, 340, 436, 437, 444, 556, 576, 615, 630], "q = (0, 0, 1/2)": [55, 55, 79, 79, 84, 84, 129, 129, 156, 156, 179, 179, 248, 248, 298, 298, 406, 406, 482, 482, 567, 567, 595, 595]}, "dispersion_cm-1": {"(ζ, 0, 0)": {"ζ = 0": [0, 0, 0, 67, 80, 98, 105, 119, 137, 187, 194, 207, 237, 238, 255, 310, 332, 420, 434, 445, 576, 592, 595, 605], "ζ = 1/4*": [-32, 31, 60, 69, 91, 94, 105, 129, 135, 176, 190, 208, 230, 248, 251, 320, 326, 426, 436, 445, 573, 583, 601, 612], "ζ = 1/2*": [24, 50, 56, 69, 99, 104, 119, 139, 148, 151, 177, 212, 228, 246, 254, 320, 332, 434, 437, 446, 567, 574, 619, 619], "ζ = 3/4*": [50, 57, 58, 69, 101, 109, 111, 125, 149, 152, 178, 212, 229, 245, 257, 320, 331, 436, 438, 446, 552, 583, 622, 646], "ζ = 1": [26, 60, 70, 77, 92, 111, 112, 126, 129, 155, 188, 211, 230, 247, 259, 318, 326, 436, 442, 444, 545, 588, 624, 661]}, "(0, ζ, 0)": {"ζ = 0": [0, 0, 0, 60, 67, 105, 119, 127, 156, 187, 194, 207, 237, 238, 255, 307, 331, 424, 434, 445, 529, 576, 605, 661], "ζ = 1/4*": [8, 20, 28, 58, 77, 105, 116, 125, 153, 184, 193, 209, 235, 238, 254, 309, 330, 427, 434, 445, 531, 578, 608, 661], "ζ = 1/2*": [21, 35, 51, 63, 94, 106, 109, 123, 144, 176, 192, 212, 232, 240, 256, 313, 327, 433, 436, 445, 537, 582, 614, 661], "ζ = 3/4*": [26, 51, 65, 72, 97, 109, 109, 125, 133, 164, 189, 212, 230, 244, 258, 317, 326, 436, 440, 444, 542, 587, 621, 661], "ζ = 1": [26, 60, 70, 77, 92, 111, 112, 126, 129, 155, 188, 211, 230, 247, 259, 318, 326, 436, 442, 444, 545, 588, 624, 661]}, "(0, 0, ζ)": {"ζ = 0": [0, 0, 0, 62, 67, 98, 105, 119, 130, 187, 194, 207, 238, 244, 255, 310, 420, 434, 445, 522, 538, 576, 595, 605], "ζ = 1/8*": [-26, 30, 49, 64, 73, 95, 102, 119, 129, 186, 192, 204, 232, 254, 255, 309, 410, 425, 452, 523, 541, 576, 599, 605], "ζ = 1/4": [42, 47, 60, 76, 84, 87, 103, 122, 138, 186, 187, 193, 229, 255, 270, 308, 413, 419, 456, 512, 547, 575, 593, 603], "ζ = 3/8*": [49, 55, 73, 76, 85, 85, 121, 123, 146, 174, 180, 184, 235, 256, 286, 303, 400, 407, 467, 504, 554, 576, 598, 599], "ζ = 1/2": [55, 55, 79, 79, 84, 84, 129, 129, 156, 156, 179, 179, 248, 248, 298, 298, 406, 406, 482, 482, 567, 567, 595, 595]}}, "density_of_states": {"bin_width_cm-1": 40, "percent_of_modes": [3, 12, 13, 10, 8, 7, 8, 5, 2, 3, 6, 6, 0, 2, 6, 7, 2]}, "mean_frequency_cm-1": 271, "mean_frequency_by_element_cm-1": {"Na": 161, "Sb": 161, "O": 382}, "debye_temperature_of_the_mean_frequency_K": 520, "widest_gap_cm-1": 13, "branch_groups": [{"branches": 12, "range_cm-1": [0, 214], "kinetic_energy_percent": {"Sb": 40, "Na": 34, "O": 26}}, {"branches": 8, "range_cm-1": [227, 523], "kinetic_energy_percent": {"O": 66, "Na": 23, "Sb": 11}}, {"branches": 4, "range_cm-1": [529, 661], "kinetic_energy_percent": {"O": 91}}], "zero_point_energy_meV_per_atom": 50.5, "vibrational_free_energy_meV_per_atom": {"50 K": 50, "100 K": 46, "200 K": 30, "298 K": 5, "600 K": -109, "1000 K": -319}, "vibrational_entropy_J_per_K_mol_atoms": {"50 K": 3.9, "100 K": 10.1, "200 K": 20.3, "298 K": 28.1, "600 K": 43.8, "1000 K": 56.2}, "isochoric_heat_capacity_J_per_K_mol_atoms": {"50 K": 6.2, "100 K": 11.7, "200 K": 17.9, "298 K": 20.9, "600 K": 23.7, "1000 K": 24.5}, "isochoric_specific_heat_at_298_K_J_per_g_K": 0.472, "mean_on_site_force_constant_N_per_m": {"Na": 44, "Sb": 323, "O": 170}, "rms_displacement_along_one_axis_at_298_K_Å": null, "rms_displacement_along_one_axis_at_0_K_Å": null, "rms_displacement_by_axis_at_298_K_Å": null}, "structure": {"cell": {"a": 7.509, "b": 7.605, "c": 5.545, "beta": 128.62}, "sites": [["Na", "4e", 0, 0.1189, 0.25], ["Sb", "4e", 0, 0.6105, 0.25], ["O", "8f", 0.2003, 0.4445, 0.2457]], "relaxed_in": "r²SCAN", "starting_structure": "a calculated one from the Open Quantum Materials Database"}, "ground_state": {"method": "r²SCAN", "program": "dft", "energy_above_hull_meV_per_atom": 13, "magnetic_order": "none"}, "notes_on_the_results": {"notes": ["No mode is imaginary at the wavevectors that were calculated. Between them the interpolation dips to 36i cm⁻¹ in a few modes, which is probably its own error. Calculated directly at q = (1/3, 0, 0), where it gave 32i, the lowest mode is 34 cm⁻¹. At its other dips, calculated directly, the lowest mode is 42 cm⁻¹ at q = (0, 0, 1/4).", "The zone's boundary is listed only where a wave doubles the cell. The softest mode there has 62% of its kinetic energy on Sb, 25% on O and 13% on Na. O moves furthest.", "The displacements are unsettled and may be far off, and the sums at 50 to 200 K are less sure than the rest, since they rest on the longest waves, which the interpolation makes too soft.", "The dispersion's lines are in the reciprocal axes of the conventional cell, and run from Γ up to the wave that doubles the primitive cell. A point with * is interpolated, which is least sure for the lowest branches, and can make a real mode imaginary. At ζ = 0 the longitudinal modes have their shift for that direction. Here the interpolation may well make the lowest modes too soft.", "The remaining notes are on the crystal's structure and ground state.", "Learned potentials relaxed some other structures of this formula and put them higher, and DFT didn't calculate them, so one may still be lower."]}, "run_times": {"this_property": ["r²SCAN single point, 17 runs (8 atoms): from 7 s (200 k-points) to 31 s (216 k-points) on 4 vCPUs (Intel Xeon), summing to 5.5 min.", "r²SCAN single point, 55 runs: from 6 s to 50 s (both of those: 16 atoms, 96 k-points) on 16 vCPUs, summing to 17 min.", "r²SCAN DFPT permittivity and Born charges with their ground state (8 atoms, 5×5×5 k-mesh, further k-points of its own for the field's response): 82 s on 16 vCPUs (Intel Xeon).", "phonopy, phonon spectrum and thermal properties from given force constants (8 atoms): 3 s on 4 vCPUs (Intel Xeon).", "phonopy, phonon density of states from given force constants (8 atoms): 3 s on 4 vCPUs (Intel Xeon).", "phonopy, phonon dispersion from given force constants (8 atoms): 2 s on 4 vCPUs (Intel Xeon).", "Together these used 5.2 vCPU-hours."]}}